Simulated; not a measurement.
{"formula": "Mg4PdIn2", "space_group": "Cmmm", "property": "optical response and colour of a metal", "method": {"name": "r²SCAN", "program": "dft", "known_error": "In our tests on 21 metals, its reflectance near 633 nm missed the measured one by 4 percentage points in the median, but by 19 to 28 in copper, TiN and AuAl₂, and in an earlier test by 38 in VN."}, "notes": ["The spectrum is that of independent particles, without local fields or spin–orbit coupling. The free electrons' damping isn't calculated, but taken as 0.1 eV. The transitions between bands are smeared by 0.1 eV, and their lifetimes, which would smooth peaks and dips, are left out.", "A reflectance is a flat surface's at normal incidence, and the colour is that of its mirror reflection in daylight. They and ε are means over polarisations. The film is free-standing and has that mean ε, and the sunlight is AM1.5G. The sphere is far smaller than the wavelength, and a value for a range is a mean over photon energy. The dip is the lowest clear local minimum from 390 to 750 nm, and its place is only rough.", "The lowest plasmon is taken as the first energy at which ε₁ rises through zero with an ε₂ under 2, or under 5 if that zero is sharp. The strongest peak of energy loss can lie far higher. Over 8 eV ε₁ often grazes zero, so the plasmon can be many eV wide, and another zero could have counted. Its energy hasn't been tested against measurement."], "values": {"unscreened_plasma_energy_of_free_electrons_eV": 5.55, "least_unscreened_plasma_energy_over_polarisations_eV": 5.07, "polarisation_of_plasmon_and_onset": "along a", "lowest_plasmon_eV": 11.65, "interband_onset_eV": null, "reflectance_percent": {"450 nm": 65, "550 nm": 65, "633 nm": 65, "650 nm": 65}, "permittivity_at_633_nm": {"ε1": -8.1, "ε2": 22}, "dip_in_reflectance": {"wavelength_nm": 620, "reflectance_percent": 65}, "interband_ε2": {"0.5 eV": 79, "0.75 eV": 61, "1 eV": 55, "1.25 eV": 31, "1.5 eV": 20, "2 eV": 22, "3 eV": 11, "5 eV": 2.9}, "plasmonic_quality_−ε1/ε2_at_633_nm": 0.37, "colour_CIELAB": {"L*": 85, "a*": -1, "b*": -1, "C*": 1}, "sunlight_absorbed_by_an_opaque_piece_percent": 29, "daylight_through_a_10_nm_film_percent": 20, "width_of_hyperbolic_range_eV": 0.0, "absorption_of_a_small_sphere_in_water_um2_per_um3": {"400 to 700 nm": 13, "700 to 1350 nm": 4.2}, "mean_interband_ε2_from_800_to_2500_nm": 47}, "structure": {"cell": {"a": 7.424, "b": 8.7, "c": 4.611}, "sites": [["Mg", "4e", 0.25, 0.25, 0], ["Mg", "4j", 0, 0.195, 0.5], ["Pd", "2a", 0, 0, 0], ["In", "4h", 0.3053, 0, 0.5]], "relaxed_in": "r²SCAN", "starting_structure": "a calculated one from the Alexandria database"}, "ground_state": {"method": "r²SCAN", "program": "dft", "energy_above_hull_meV_per_atom": 77, "magnetic_order": "none"}, "notes_on_the_results": {"notes": ["The free electrons' plasma energy is 5.55 eV (6.0 along a, 5.1 along b and 5.6 along c). The plasmon is given for light polarised along a, where the crystal conducts best. With the transitions between bands, the lowest plasmon lies at 11.65 eV, where that polarisation's ε₁ rises through zero and ε₂, with the free electrons' part, is 0.41.", "For light polarised along a, the ε₂ of the transitions between bands is already over 1 at 0.3 eV, the lowest energy that is looked at, so no onset is given. A clear window, in which it stays under 1 just above the plasmon, is looked for only where the plasmon lies under 5 eV.", "At 633 nm, by axis, ε is −20 + 18i along a, 0.72 + 34i along b and −5.3 + 13i along c. Depending on the polarisation, it reflects 76% along a, 62% along b and 56% along c, a contrast of 20 points.", "The absorption of a small sphere of it in water has no strong, clear peak between 0.5 and 5 eV, but rises to 172 μm² per μm³ by 5 eV. The sphere's plasmon needs ε₁ near −3.5 and a small ε₂.", "From 1.78 eV to 1.97 eV, ε₁ is negative for one polarisation and positive for another. But to count as hyperbolic it has to be larger in size than ε₂ in both, and no such range is 0.05 eV wide. Within that stretch it comes nearest at 1.88 eV, where ε is −22 + 18i along a, 1.7 + 29i along b and −6.4 + 14i along c."]}, "run_times": {"this_property": ["r²SCAN single point with independent-particle optics (7 atoms, 448 k-points, 112-point k-mesh for the optics, 91 bands, k·p interpolation between the k-points): 77 s on 4 vCPUs (Intel Xeon)."]}}